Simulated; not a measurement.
{"material": "amorphous SiO₂/largely crystalline HfO₂ with an oxide layer of 50% B and 50% Bi", "family": "dipole layers between amorphous silica and largely crystalline hafnia", "design": {"dopant": "Bi", "codopant": "B", "share": 50}, "added_cations_1e14_per_cm2": {"B": 3.63, "Bi": 3.63}, "method": "Learned potentials made this structure. NEP89 quenched the two films, and PET-MAD relaxed them, and then, with every mass set to 25 u, melted the middle of the stack at 5000 K, held it at 3200 K for 4.5 ps, cooled it to 1400 K in 9 ps and then to 100 K, and relaxed it. r²SCAN at 500 eV (PAW, Γ point, dipole correction) then relaxed it for up to 12 steps, towards 0.12 eV/Å. Atoms tagged 0 stayed where the potentials put them, and those tagged 2 moved as one body. The undoped stacks' and crystalline oxides' values were calculated beforehand in the DFT code, with the same PAW files. A threshold shift is the vacuum step of a blank, which is the same stack with a layer of HfO₂, less this stack's.", "check_against_measurements": "This method missed its check: for six elements, differences between mean shifts were 0.32 V off, where 0.25 was allowed and predicting no change gives 0.44. That supports a large change's direction, and not its size. The other quantities are unchecked. No measured shift was compared for B. No measured shift was compared for Bi.", "limits": "There is no silicon channel, gate metal or fixed charge, and the layer was put at the interface by hand. The potentials have no explicit long-range electrostatics. PET-MAD's energies favour large dipoles more than r²SCAN's do, so it probably exaggerates differences between layers. The slab's free faces can set its gap. The melt's height is fixed by an assumed volume for each oxide, which the added thickness mostly repeats.", "note": "This is one small glass. Its step scatters from glass to glass by 0.6 to 1.2 V, depending on the layer, so only the mean of many is a prediction. A state's shares are as the DFT code divides it among the atoms, and another division would give other shares.", "zero_of_the_shifts": "The blank only adds HfO₂ to HfO₂, which should shift nothing, yet its vacuum step lies 0.26 ± 0.05 V from that of the stack with no layer, for an unknown cause. So the zero of these shifts is unsure by about that much, and those from the blank were mostly more negative than the measured ones.", "threshold_shift_of_all_cells_V": {"mean": -0.601, "standard_error": 0.066, "cells": 128, "mean_from_the_stack_with_no_layer": -0.336}, "r2SCAN": {"vacuum_step_hafnia_less_silica_eV": -1.14, "slab_gap_eV": 4.001, "highest_filled_state_shares": {"O": 0.88, "Si": 0.02, "Hf": 0.01, "B": 0.01, "Bi": 0.08}, "lowest_empty_state_shares": {"O": 0.43, "Si": 0.01, "Hf": 0.07, "B": 0.01, "Bi": 0.48}, "threshold_shift_V": 0.174, "largest_force_left_eV_per_angstrom": 0.098, "dopants": {"B": {"effective_coordination_number": 2.9, "oxygen_bond_angstrom": 1.372, "share_of_its_oxygens_on_Si": 0.36, "share_of_its_oxygens_on_Hf": 0.45}, "Bi": {"effective_coordination_number": 3.27, "oxygen_bond_angstrom": 2.144, "share_of_its_oxygens_on_Si": 0.55, "share_of_its_oxygens_on_Hf": 0.36}}, "Si_O_Si_bridges": 42, "oxygens_on_one_Si": 12, "O_O_bonds": 0}, "HSE06_on_that_structure": {"vacuum_step_hafnia_less_silica_eV": -1.242, "slab_gap_eV": 4.908}, "structure_from_the_learned_potentials": {"cell_angstrom": [10.5, 10.5, 29.0], "elements": "O Si Si Si O O O Si O O O O O O O Si O O Si Si O O Si O O Si O O Si O Si O Si O Si O O O Si O O O O O Si Si O O O Si O O O O Si O O Si O O O O O Si O Si O Si Si Si O O O O Hf O O O Hf Hf O Hf O Hf Hf O O Hf O O O O Hf O O O O Hf Hf O O O Hf O O Hf O O O O Hf O Hf Hf O O Hf Hf Hf O O O O O O O O O Hf O O Hf Hf Hf Hf O O O O Hf O O O O O B Bi B B O O O B O Bi O Bi O Bi O O O O O", "tags": "00010101100101010011101101110001011110000001000010010101011110101100010112121211111222221212111212222222112122211212121121221211112122121122211111111111111111111111", "positions_angstrom": [[7.743, 0.365, 5.513], [9.655, 6.299, 8.132], [7.18, 1.645, 6.388], [9.069, 6.699, 11.218], [1.966, 5.513, 5.715], [2.736, 4.079, 9.611], [10.245, 7.582, 7.347], [2.594, 9.404, 10.249], [1.523, 10.464, 10.854], [6.762, 8.245, 5.319], [7.498, 1.3, 7.966], [9.594, 0.887, 10.169], [8.402, 5.485, 7.481], [7.178, 0.131, 16.316], [0.429, 5.288, 8.054], [8.262, 0.664, 11.032], [3.124, 0.401, 6.74], [3.268, 7.054, 7.478], [1.69, 6.98, 11.967], [3.642, 5.038, 10.574], [7.921, 7.722, 11.806], [9.973, 4.476, 5.762], [8.03, 9.402, 15.668], [4.822, 5.394, 15.918], [5.882, 6.712, 7.306], [9.398, 4.677, 13.111], [0.085, 6.981, 11.747], [7.28, 10.258, 10.068], [1.796, 0.036, 7.61], [5.55, 1.588, 6.189], [4.544, 6.226, 8.064], [2.268, 7.988, 10.87], [3.195, 3.532, 8.156], [9.15, 6.751, 9.6], [1.333, 2.846, 12.594], [1.12, 1.863, 13.888], [8.65, 3.467, 13.87], [1.057, 1.199, 8.504], [6.973, 10.341, 8.515], [4.412, 6.795, 5.179], [4.245, 4.676, 7.682], [9.366, 8.758, 5.328], [4.045, 2.17, 8.265], [4.744, 4.028, 11.232], [7.913, 9.271, 5.908], [8.308, 4.665, 6.084], [7.144, 5.593, 5.28], [2.264, 9.379, 8.655], [2.956, 3.039, 12.736], [2.872, 6.86, 5.9], [5.365, 10.351, 8.157], [4.448, 6.193, 9.703], [7.734, 9.245, 7.557], [4.717, 1.255, 11.774], [6.051, 6.814, 5.694], [0.99, 2.393, 11.075], [7.751, 3.126, 6.058], [7.402, 9.024, 12.647], [1.159, 8.04, 15.717], [5.462, 2.997, 13.571], [0.439, 4.17, 12.816], [1.903, 3.441, 7.144], [8.709, 5.199, 11.728], [0.908, 4.65, 6.621], [2.611, 5.668, 11.667], [4.514, 2.808, 12.286], [0.64, 10.018, 6.638], [0.274, 8.526, 6.147], [4.538, 0.976, 7.307], [0.679, 1.141, 10.112], [1.712, 7.989, 5.51], [8.536, 10.17, 12.311], [3.292, 9.425, 18.106], [2.169, 5.778, 21.999], [9.786, 2.163, 19.682], [10.142, 2.283, 21.793], [3.486, 7.423, 19.58], [2.17, 9.279, 22.002], [4.584, 2.252, 19.704], [4.612, 5.718, 19.698], [0.806, 4.142, 20.127], [9.98, 5.79, 19.673], [1.572, 5.813, 15.066], [3.635, 9.278, 23.4], [6.3, 0.535, 22.298], [7.415, 2.286, 22.0], [4.887, 5.784, 21.816], [6.3, 7.532, 22.298], [3.473, 4.0, 19.964], [4.93, 0.532, 23.772], [1.833, 0.568, 16.249], [7.746, 4.035, 23.816], [10.081, 9.238, 19.745], [5.921, 2.32, 18.197], [8.833, 3.978, 19.966], [7.412, 9.284, 22.003], [7.404, 8.836, 14.25], [3.635, 2.277, 23.4], [8.892, 2.283, 23.38], [10.184, 7.533, 23.747], [7.744, 0.536, 23.815], [10.14, 5.782, 21.793], [3.634, 5.778, 23.398], [4.887, 9.283, 21.816], [0.805, 7.517, 20.117], [2.033, 0.538, 18.421], [2.487, 7.527, 23.816], [8.769, 7.699, 19.709], [2.487, 4.028, 23.816], [4.93, 7.529, 23.773], [1.055, 0.528, 22.281], [6.05, 4.106, 20.106], [2.098, 7.727, 18.043], [1.055, 4.028, 22.278], [6.003, 0.583, 20.129], [2.487, 0.527, 23.821], [7.378, 3.961, 18.496], [8.892, 5.782, 23.38], [1.986, 3.912, 18.458], [3.223, 2.247, 18.032], [10.186, 4.029, 23.748], [8.522, 5.713, 18.214], [10.183, 0.532, 23.748], [4.93, 4.031, 23.774], [6.198, 9.236, 18.374], [4.888, 2.285, 21.817], [9.468, 10.092, 15.385], [5.962, 5.814, 17.983], [4.646, 9.265, 19.662], [5.994, 7.384, 20.132], [2.17, 2.276, 22.002], [7.292, 7.447, 18.401], [1.054, 7.529, 22.278], [8.891, 9.282, 23.38], [7.102, 0.677, 18.25], [7.414, 5.783, 22.001], [0.86, 5.845, 18.097], [8.445, 2.306, 18.097], [7.745, 7.532, 23.815], [6.3, 4.034, 22.299], [10.14, 9.282, 21.793], [0.72, 2.227, 18.378], [0.768, 0.473, 20.174], [8.75, 0.261, 19.45], [6.933, 4.296, 16.462], [1.57, 7.118, 14.766], [7.277, 1.958, 13.769], [3.861, 6.0, 16.72], [5.932, 5.128, 16.648], [5.927, 9.688, 12.271], [3.478, 0.546, 19.94], [3.444, 7.244, 16.591], [4.94, 10.403, 11.583], [1.915, 7.566, 13.484], [10.31, 5.132, 15.991], [8.098, 8.177, 16.73], [0.861, 9.947, 14.659], [0.748, 9.302, 18.128], [2.706, 2.34, 15.43], [9.468, 5.891, 14.164], [3.468, 5.292, 17.867], [1.482, 3.66, 16.407], [4.113, 9.747, 10.711], [7.576, 1.965, 11.65]]}, "structure_after_r2SCAN": {"cell_angstrom": [10.5, 10.5, 29.0], "elements": "O Si Si Si O O O Si O O O O O O O Si O O Si Si O O Si O O Si O O Si O Si O Si O Si O O O Si O O O O O Si Si O O O Si O O O O Si O O Si O O O O O Si O Si O Si Si Si O O O O Hf O O O Hf Hf O Hf O Hf Hf O O Hf O O O O Hf O O O O Hf Hf O O O Hf O O Hf O O O O Hf O Hf Hf O O Hf Hf Hf O O O O O O O O O Hf O O Hf Hf Hf Hf O O O O Hf O O O O O B Bi B B O O O B O Bi O Bi O Bi O O O O O", "tags": "00010101100101010011101101110001011110000001000010010101011110101100010112121211111222221212111212222222112122211212121121221211112122121122211111111111111111111111", "positions_angstrom": [[7.743, 0.365, 5.513], [9.655, 6.299, 8.132], [7.18, 1.645, 6.388], [9.058, 6.65, 11.175], [1.966, 5.513, 5.715], [2.731, 4.063, 9.604], [10.245, 7.582, 7.347], [2.629, 9.408, 10.243], [1.648, 10.542, 10.854], [6.762, 8.245, 5.319], [7.498, 1.3, 7.966], [9.646, 0.716, 10.225], [8.402, 5.485, 7.481], [6.91, -0.268, 16.205], [0.429, 5.288, 8.054], [8.299, 0.575, 11.088], [3.124, 0.401, 6.74], [3.268, 7.054, 7.478], [1.68, 6.925, 11.948], [3.655, 5.01, 10.555], [7.87, 7.636, 11.705], [9.973, 4.476, 5.762], [7.83, 9.041, 15.602], [4.517, 4.876, 15.768], [5.882, 6.712, 7.306], [9.401, 4.662, 13.064], [0.084, 6.936, 11.677], [7.279, 10.27, 10.072], [1.796, 0.036, 7.61], [5.55, 1.588, 6.189], [4.544, 6.226, 8.064], [2.276, 8.043, 10.971], [3.195, 3.532, 8.156], [9.136, 6.757, 9.572], [1.304, 2.762, 12.546], [1.051, 1.659, 13.729], [8.629, 3.51, 13.907], [1.057, 1.199, 8.504], [6.973, 10.341, 8.515], [4.412, 6.795, 5.179], [4.245, 4.676, 7.682], [9.366, 8.758, 5.328], [4.045, 2.17, 8.265], [4.737, 3.986, 11.217], [7.913, 9.271, 5.908], [8.308, 4.665, 6.084], [7.144, 5.593, 5.28], [2.264, 9.379, 8.655], [2.932, 2.935, 12.696], [2.872, 6.86, 5.9], [5.365, 10.351, 8.157], [4.455, 6.179, 9.701], [7.734, 9.245, 7.557], [4.739, 1.219, 11.699], [6.051, 6.814, 5.694], [0.915, 2.434, 11.007], [7.751, 3.126, 6.058], [7.342, 8.902, 12.582], [1.02, 7.7, 15.707], [5.452, 2.922, 13.532], [0.427, 4.088, 12.838], [1.903, 3.441, 7.144], [8.728, 5.138, 11.665], [0.908, 4.65, 6.621], [2.605, 5.637, 11.619], [4.502, 2.748, 12.252], [0.64, 10.018, 6.638], [0.274, 8.526, 6.147], [4.538, 0.976, 7.307], [0.695, 1.127, 10.106], [1.712, 7.989, 5.51], [8.513, 10.03, 12.339], [3.037, 8.986, 17.974], [1.875, 5.299, 21.858], [9.521, 1.701, 19.535], [9.848, 1.804, 21.651], [3.224, 6.968, 19.451], [1.876, 8.8, 21.861], [4.315, 1.794, 19.57], [4.345, 5.256, 19.552], [0.517, 3.677, 19.981], [9.691, 5.332, 19.526], [1.52, 5.491, 15.059], [3.342, 8.798, 23.258], [6.006, 0.055, 22.156], [7.121, 1.806, 21.859], [4.594, 5.304, 21.674], [6.006, 7.053, 22.156], [3.199, 3.546, 19.838], [4.637, 0.052, 23.631], [1.637, 0.191, 16.119], [7.452, 3.555, 23.675], [9.808, 8.768, 19.609], [5.658, 1.847, 18.07], [8.547, 3.517, 19.815], [7.119, 8.805, 21.861], [7.282, 8.545, 14.143], [3.342, 1.798, 23.258], [8.598, 1.803, 23.239], [9.891, 7.054, 23.606], [7.45, 0.056, 23.674], [9.847, 5.302, 21.651], [3.34, 5.298, 23.256], [4.593, 8.804, 21.675], [0.519, 7.049, 19.983], [1.768, 0.088, 18.302], [2.194, 7.048, 23.674], [8.491, 7.229, 19.534], [2.194, 3.548, 23.674], [4.637, 7.05, 23.631], [0.762, 0.048, 22.139], [5.777, 3.64, 19.957], [1.861, 7.297, 17.889], [0.762, 3.548, 22.136], [5.72, 0.106, 19.996], [2.193, 0.048, 23.679], [7.11, 3.486, 18.346], [8.598, 5.302, 23.238], [1.727, 3.458, 18.338], [2.967, 1.801, 17.917], [9.892, 3.55, 23.607], [8.258, 5.235, 18.039], [9.889, 0.053, 23.607], [4.637, 3.552, 23.632], [5.928, 8.766, 18.244], [4.594, 1.805, 21.675], [9.284, 9.74, 15.457], [5.702, 5.311, 17.795], [4.376, 8.802, 19.524], [5.734, 6.887, 19.974], [1.876, 1.797, 21.86], [7.017, 6.972, 18.231], [0.761, 7.049, 22.136], [8.597, 8.803, 23.239], [6.838, 0.206, 18.145], [7.12, 5.304, 21.859], [0.582, 5.408, 17.957], [8.182, 1.835, 17.958], [7.452, 7.053, 23.673], [6.006, 3.554, 22.157], [9.847, 8.803, 21.651], [0.457, 1.776, 18.232], [0.484, 0.015, 20.036], [8.479, -0.208, 19.326], [6.648, 3.776, 16.269], [1.49, 6.797, 14.756], [7.274, 1.962, 13.852], [3.613, 5.558, 16.586], [5.646, 4.614, 16.471], [5.912, 9.649, 12.237], [3.199, 0.088, 19.817], [3.324, 6.843, 16.512], [4.964, 10.37, 11.515], [1.859, 7.331, 13.52], [10.181, 4.779, 15.854], [7.847, 7.771, 16.614], [0.626, 9.568, 14.616], [0.5, 8.863, 18.014], [2.568, 1.958, 15.326], [9.507, 5.898, 14.093], [3.185, 4.86, 17.731], [1.292, 3.246, 16.279], [4.172, 9.707, 10.619], [7.692, 1.896, 11.744]]}, "run_times": ["melt and quench of 2 cells with the learned potential PET-MAD, 64 runs (164 atoms): 2,165 to 8,249 s each on 4 vCPUs (AMD EPYC, Intel Xeon).", "r²SCAN relaxation, 128 runs (164 atoms): 113 to 926 s each on 16 vCPUs (AMD EPYC, Intel Xeon).", "HSE06 single point, 4 runs (164 atoms): 850 to 1,168 s each on 16 vCPUs (Intel Xeon)."]}